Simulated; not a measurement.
{"series": "Ions by the loss of OH from Ge(OH)X2, in the gas", "what_changes": "the ligand X", "about": "These values are gathered from the members' own records, and the series may have further members that aren't given here. A pair of members is compared in the methods that have both. The methods disagree on it if two put it in opposite orders, each by more than any stated margin, and it's otherwise too close to tell if one is within that margin. Signs are counted likewise. A percentage is null where the mean size is within the margin. Agreement between methods doesn't show that they're right.", "quantities": [{"quantity": "the threshold at 0 K of dissociative attachment, with the electron on what is lost, in eV", "methods_and_checks": ["A threshold is the least energy that an electron has to bring for the parts at rest, with no barrier or resonance calculated, and a negative one means that the step gives out energy. Single points in PySCF, in a triple-zeta basis with diffuse functions (quadruple zeta for CCSD(T)), on ωB97X-D3(BJ) structures, with a shared spin–orbit shift and, unless the value is vertical, zero-point energy. A member may never have been made. Each ion has the lowest form that any start reached. Other isomers weren't searched for, and may lie lower. Thresholds of attachment aren't checked against measurements."], "members": [{"member": "e⁻ + GeH2(OH) → GeH2 + OH⁻ (X = H)", "ωB97M-V": 1.37, "PBE0-D3(BJ)": 1.59, "r²SCAN-D4": 1.68, "B2GP-PLYP-D3(BJ)": 1.45, "CCSD(T)": 1.37}, {"member": "e⁻ + GeF2(OH) → GeF2 + OH⁻ (X = F)", "ωB97M-V": 0.13, "PBE0-D3(BJ)": 0.36, "r²SCAN-D4": 0.44, "B2GP-PLYP-D3(BJ)": 0.19, "CCSD(T)": 0.16}, {"member": "e⁻ + GeCl2(OH) → GeCl2 + OH⁻ (X = Cl)", "ωB97M-V": 0.43, "PBE0-D3(BJ)": 0.61, "r²SCAN-D4": 0.69, "B2GP-PLYP-D3(BJ)": 0.47, "CCSD(T)": 0.44}], "agreement": {"margin": 0.05, "all methods": {"on_each_member's_sign": {"agree": 3, "disagree": 0}, "on_each_pair's_order": {"agree": 3, "disagree": 0}}, "PBE0-D3(BJ) against ωB97M-V": {"on_each_member's_sign": {"agree": 3, "disagree": 0}, "on_each_pair's_order": {"agree": 3, "disagree": 0}, "mean_difference": 0.21, "mean_absolute_difference_as_percent_of_the_mean_size": 32.6, "mean_absolute_difference_in_changes_between_members_as_percent_of_their_mean_size": 4.0}, "r²SCAN-D4 against ωB97M-V": {"on_each_member's_sign": {"agree": 3, "disagree": 0}, "on_each_pair's_order": {"agree": 3, "disagree": 0}, "mean_difference": 0.293, "mean_absolute_difference_as_percent_of_the_mean_size": 45.6, "mean_absolute_difference_in_changes_between_members_as_percent_of_their_mean_size": 4.0}, "B2GP-PLYP-D3(BJ) against ωB97M-V": {"on_each_member's_sign": {"agree": 3, "disagree": 0}, "on_each_pair's_order": {"agree": 3, "disagree": 0}, "mean_difference": 0.06, "mean_absolute_difference_as_percent_of_the_mean_size": 9.3, "mean_absolute_difference_in_changes_between_members_as_percent_of_their_mean_size": 3.2}, "CCSD(T) against ωB97M-V": {"on_each_member's_sign": {"agree": 3, "disagree": 0}, "on_each_pair's_order": {"agree": 3, "disagree": 0}, "mean_difference": 0.0133, "mean_absolute_difference_as_percent_of_the_mean_size": 2.1, "mean_absolute_difference_in_changes_between_members_as_percent_of_their_mean_size": 2.4}}}, {"quantity": "the threshold at 0 K of dissociative ionisation, in eV", "methods_and_checks": ["A threshold is the least energy that an electron has to bring for the parts at rest, with no barrier or resonance calculated, and a negative one means that the step gives out energy. Single points in PySCF, in a triple-zeta basis with diffuse functions (quadruple zeta for CCSD(T)), on ωB97X-D3(BJ) structures, with a shared spin–orbit shift and, unless the value is vertical, zero-point energy. A member may never have been made. Each ion has the lowest form that any start reached. Other isomers weren't searched for, and may lie lower. The check that follows covers only the members that are marked as within it. On 16 measured thresholds of dissociative ionisation (of halomethanes, three hydrides and three carbonyls), ωB97M-V is off by a mean of 0.25 eV (2.1%), which passes the limit of 3% that was set beforehand, as do its trends."], "members": [{"member": "e⁻ + GeH2(OH) → GeH2⁺ (as loosely held pieces) + OH + 2 e⁻ (X = H)", "note": "GeH2⁺ has 2 stretched or broken Ge–H bonds (2.19 Å) and 1 new H–H contact at a bonding distance (0.77 Å). Without the long bonds, its pieces are Ge (Hirshfeld charge +0.82) and H2 (Hirshfeld charge +0.18). So this value isn't comparable with an intact ion's.", "ωB97M-V": 11.81, "PBE0-D3(BJ)": 11.96, "r²SCAN-D4": 12.19, "B2GP-PLYP-D3(BJ)": 11.93, "CCSD(T)": 12.04}, {"member": "e⁻ + GeF2(OH) → GeF2⁺ + OH + 2 e⁻ (X = F)", "ωB97M-V": 13.37, "PBE0-D3(BJ)": 13.36, "r²SCAN-D4": 13.42, "B2GP-PLYP-D3(BJ)": 13.44, "CCSD(T)": 13.53}, {"member": "e⁻ + GeCl2(OH) → GeCl2⁺ + OH + 2 e⁻ (X = Cl)", "ωB97M-V": 12.26, "PBE0-D3(BJ)": 12.22, "r²SCAN-D4": 12.29, "B2GP-PLYP-D3(BJ)": 12.29, "CCSD(T)": 12.38}], "agreement": {"margin": 0.05, "all methods": {"on_each_member's_sign": {"agree": 3, "disagree": 0}, "on_each_pair's_order": {"agree": 3, "disagree": 0}}, "PBE0-D3(BJ) against ωB97M-V": {"on_each_member's_sign": {"agree": 3, "disagree": 0}, "on_each_pair's_order": {"agree": 3, "disagree": 0}, "mean_difference": 0.0333, "mean_absolute_difference_as_percent_of_the_mean_size": 0.5, "mean_absolute_difference_in_changes_between_members_as_percent_of_their_mean_size": 12.2}, "r²SCAN-D4 against ωB97M-V": {"on_each_member's_sign": {"agree": 3, "disagree": 0}, "on_each_pair's_order": {"agree": 3, "disagree": 0}, "mean_difference": 0.153, "mean_absolute_difference_as_percent_of_the_mean_size": 1.2, "mean_absolute_difference_in_changes_between_members_as_percent_of_their_mean_size": 22.4}, "B2GP-PLYP-D3(BJ) against ωB97M-V": {"on_each_member's_sign": {"agree": 3, "disagree": 0}, "on_each_pair's_order": {"agree": 3, "disagree": 0}, "mean_difference": 0.0733, "mean_absolute_difference_as_percent_of_the_mean_size": 0.6, "mean_absolute_difference_in_changes_between_members_as_percent_of_their_mean_size": 5.8}, "CCSD(T) against ωB97M-V": {"on_each_member's_sign": {"agree": 3, "disagree": 0}, "on_each_pair's_order": {"agree": 3, "disagree": 0}, "mean_difference": 0.17, "mean_absolute_difference_as_percent_of_the_mean_size": 1.4, "mean_absolute_difference_in_changes_between_members_as_percent_of_their_mean_size": 7.1}}}, {"quantity": "the threshold at 0 K of dissociative attachment, with the electron on what remains, in eV", "methods_and_checks": ["A threshold is the least energy that an electron has to bring for the parts at rest, with no barrier or resonance calculated, and a negative one means that the step gives out energy. Single points in PySCF, in a triple-zeta basis with diffuse functions (quadruple zeta for CCSD(T)), on ωB97X-D3(BJ) structures, with a shared spin–orbit shift and, unless the value is vertical, zero-point energy. A member may never have been made. Each ion has the lowest form that any start reached. Other isomers weren't searched for, and may lie lower. Thresholds of attachment aren't checked against measurements."], "members": [{"member": "e⁻ + GeH2(OH) → GeH2⁻ + OH (X = H)", "ωB97M-V": 2.06, "PBE0-D3(BJ)": 2.0, "r²SCAN-D4": 2.0, "B2GP-PLYP-D3(BJ)": 2.17, "CCSD(T)": 2.09}, {"member": "e⁻ + GeF2(OH) → GeF2⁻ + OH (X = F)", "ωB97M-V": 1.12, "PBE0-D3(BJ)": 1.11, "r²SCAN-D4": 1.19, "B2GP-PLYP-D3(BJ)": 1.21, "CCSD(T)": 1.23}, {"member": "e⁻ + GeCl2(OH) → GeCl2⁻ + OH (X = Cl)", "ωB97M-V": 0.71, "PBE0-D3(BJ)": 0.71, "r²SCAN-D4": 0.78, "B2GP-PLYP-D3(BJ)": 0.79, "CCSD(T)": 0.79}], "agreement": {"margin": 0.05, "all methods": {"on_each_member's_sign": {"agree": 3, "disagree": 0}, "on_each_pair's_order": {"agree": 3, "disagree": 0}}, "PBE0-D3(BJ) against ωB97M-V": {"on_each_member's_sign": {"agree": 3, "disagree": 0}, "on_each_pair's_order": {"agree": 3, "disagree": 0}, "mean_difference": -0.0233, "mean_absolute_difference_as_percent_of_the_mean_size": 1.8, "mean_absolute_difference_in_changes_between_members_as_percent_of_their_mean_size": 4.4}, "r²SCAN-D4 against ωB97M-V": {"on_each_member's_sign": {"agree": 3, "disagree": 0}, "on_each_pair's_order": {"agree": 3, "disagree": 0}, "mean_difference": 0.0267, "mean_absolute_difference_as_percent_of_the_mean_size": 5.1, "mean_absolute_difference_in_changes_between_members_as_percent_of_their_mean_size": 9.6}, "B2GP-PLYP-D3(BJ) against ωB97M-V": {"on_each_member's_sign": {"agree": 3, "disagree": 0}, "on_each_pair's_order": {"agree": 3, "disagree": 0}, "mean_difference": 0.0933, "mean_absolute_difference_as_percent_of_the_mean_size": 7.2, "mean_absolute_difference_in_changes_between_members_as_percent_of_their_mean_size": 2.2}, "CCSD(T) against ωB97M-V": {"on_each_member's_sign": {"agree": 3, "disagree": 0}, "on_each_pair's_order": {"agree": 3, "disagree": 0}, "mean_difference": 0.0733, "mean_absolute_difference_as_percent_of_the_mean_size": 5.7, "mean_absolute_difference_in_changes_between_members_as_percent_of_their_mean_size": 5.9}}}]}